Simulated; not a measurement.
{"formula": "La2I5Cl", "space_group": "Pm", "property": "Bader charges", "method": {"name": "r²SCAN+rVV10, with Bader's analysis of the density", "program": "our DFT code", "known_error": "In our tests on over 100 crystals, our DFT code's and VASP's mean charges of an element differed by 0.01 e in the median, and by about 0.3 e at most, in perchlorates, where our DFT code's match a calculation with all the electrons."}, "notes": ["Sites are numbered by element in the order of the structure's list, and are given only where an element's atoms differ by 0.05 e or more.", "A Bader charge is not an oxidation state: in a salt it's usually smaller, and in an alloy it also counts how the atoms share the space.", "Our own script averages the atoms' charges, and gives any maximum of the density on a bond between two like atoms of a non-metal or metalloid to those atoms.", "The values leave out spin–orbit coupling.", "The remaining notes are on the crystal's structure and ground state.", "The gap of a halide in r²SCAN+rVV10 is typically 25 to 35% too narrow, by our tests.", "With spin–orbit coupling a gap in r²SCAN+rVV10 is usually too narrow, so it needn't be nearer the real one than the gap without."], "structure": {"cell": {"a": 8.584, "b": 4.521, "c": 8.978, "beta": 120.13}, "sites": [["La", "1a", 0, 0, 0], ["La", "1b", 0.3476, 0.5, 0.6819], ["I", "1a", 0.0449, 0, 0.6402], ["I", "1a", 0.4236, 0, 0.4653], ["I", "1a", 0.5937, 0, 0.9667], ["I", "1b", 0.3003, 0.5, 0.0555], ["I", "1b", 0.9902, 0.5, 0.2676], ["Cl", "1b", 0.7948, 0.5, 0.79]], "relaxed_in": "r²SCAN+rVV10", "starting_structure": "a calculated one from the Open Quantum Materials Database"}, "values": {"mean_charges_e": {"La": 1.92, "I": -0.62, "Cl": -0.75}, "charges_of_unlike_sites_e": {"La1": 1.95, "La2": 1.89}, "mean_basin_volumes_Å3": {"La": 22.1, "I": 43.4, "Cl": 28.9}}, "ground_state": {"method": "r²SCAN+rVV10", "program": "our DFT code", "energy_above_hull_meV_per_atom": 33, "magnetic_order": "none"}, "notes_on_the_results": {"notes": ["The basins leave out 4% of the cell, where the density is under 0.001 electrons per bohr³."]}, "run_times": {"this_property": ["Our DFT code, r²SCAN+rVV10 single point with Bader charges (8 atoms, 120 k-points): 76 s on 4 vCPUs (Intel Xeon)."]}}